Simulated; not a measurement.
{"formula": "Sc2MgO", "space_group": "R3m", "property": "magnetic moments under pressure", "method": {"name": "r²SCAN, from cells of slightly less and more volume with the shape and atoms relaxed, at 0 K", "program": "dft", "known_error": "In our tests of r²SCAN on three strongly magnetic metals, the net moment's fall with pressure was within 12% of the measured one in two of them, but three times too small in YFe₂, and in 29 crystals whose d ln m/d ln V was 1 or more, another meta-GGA found no magnetic order in half, and typically differed by a factor of two in the rest."}, "caution": "The crystal's structure or ground state is in some doubt; see the notes after the results.", "values": {"log_moment_slope_with_log_volume": -0.91, "hydrostatic_bulk_modulus_GPa": 80.1}, "structure": {"cell": {"a": 3.216, "c": 23.285}, "sites": [["Sc", "3a", 0, 0, 0], ["Sc", "3a", 0, 0, 0.2289], ["Mg", "3a", 0, 0, 0.4462], ["O", "3a", 0, 0, 0.6154]], "relaxed_in": "r²SCAN", "starting_structure": "a calculated one from the Alexandria database"}, "ground_state": {"method": "r²SCAN", "program": "dft", "energy_above_hull_meV_per_atom": 92, "magnetic_order": "antiferromagnetic"}, "notes_on_the_results": {"notes": ["With 2% less and more volume (steps of 0.02 in ln V), and the shape and atoms relaxed, in the same magnetic order, the pressure changes by +1.66 and −1.54 GPa, which is a bulk modulus of 80.1 GPa. Each 1% of volume changes a by 0.34% and c by 0.33%.", "The integral of the spin density's size, which is 0.22 μB per atom, changes by +2.04% when squeezed and by −1.61% when stretched, so d ln m/d ln V is −0.91.", "The remaining notes are on the crystal's structure and ground state.", "Another structure of this formula, one from Alexandria in space group R-3m, lies 32 meV per atom below the crystal.", "DFT often gives a metal weak moments that the real one lacks, so this one's may not be real."]}, "run_times": {"this_property": ["r²SCAN relaxation in a fixed cell, 7 runs (8 atoms, 675 k-points, spin-polarised): from 14 s to 29 s (both of those: 3 steps) on 16 vCPUs (AMD EPYC), summing to 2.8 min."]}}